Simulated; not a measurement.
{"formula": "Ba2Ag2NiO2Se2", "space_group": "I4/mmm", "property": "electronic permittivity and Born charges", "method": {"name": "HSE06 perturbation theory, with the ions held, on the structure from r²SCAN, in its magnetic order and averaged over that order's domains", "program": "dft", "known_error": "In our tests of HSE06 on 15 magnetic insulators, beside four in which it gave no value or didn't finish, the electronic permittivity was typically 6% from the measured one, and no crystal's mean error was much over 10%, except in two compounds of Eu, whose values were 20 and 51% too high."}, "notes": ["The structure's stability wasn't tested in HSE06.", "The remaining notes are on the crystal's structure and ground state.", "r²SCAN can choose the wrong magnetic order, or give one to a crystal that really has none."], "caution": "Some of these results are doubtful; see the notes after them.", "values": {"electronic_permittivity": null, "refractive_index": null, "principal_refractive_indices": null, "birefringence": null, "reflectance_below_the_gap": null, "electronic_polarisability_Å3_per_formula_unit": null, "electronic_permittivity_tensor": null, "born_charges_e": null}, "structure": {"cell": {"a": 4.218, "c": 20.013}, "sites": [["Ag", "4d", 0, 0.5, 0.25], ["Ba", "4e", 0, 0, 0.4143], ["Ni", "2a", 0, 0, 0], ["O", "4c", 0, 0.5, 0], ["Se", "4e", 0, 0, 0.161]], "relaxed_in": "r²SCAN", "starting_structure": "a calculated one from the Open Quantum Materials Database"}, "ground_state": {"method": "r²SCAN", "program": "dft", "energy_above_hull_meV_per_atom": 62, "magnetic_order": "antiferromagnetic"}, "notes_on_the_results": {"notes": ["The numbers that follow are only as calculated, and are too unsure to count as results. The response to a field didn't converge with the k-points of our usual mesh, and a run on a finer one gave no result.", "Electronic permittivity ε∞, with the ions held: 5.95 in the plane of a and b and 6.67 along c, with a mean of 6.19. Well below the gap and above the vibrations, the mean gives a refractive index of 2.488, and the birefringence is 0.145, with the higher index for a field along c.", "Born charges in e, as means over directions: Ag +1.08, Ba +2.88 (principal values +2.68, +2.68 and +3.28), Ni +2.48 (principal values +2.29, +2.29 and +2.86), O −2.83 (principal values −3.03, −2.95 and −2.51), Se −2.37.", "Where the gap without exact exchange is narrow or closed, as it is here, HSE06's electronic permittivity can be far off.", "The remaining notes are on the crystal's structure and ground state.", "Without a U, the gap in r²SCAN of a compound with moments on an open d shell can be several times too narrow."]}, "run_times": {"this_property": ["HSE06 single point (18 atoms, 24 k-points, spin-polarised): 65 s on 16 vCPUs (AMD EPYC).", "HSE06 DFPT permittivity and Born charges with their ground state (18 atoms, 24 k-points, spin-polarised): 33 min on 32 vCPUs (Intel Xeon).", "PBEsol+U single point (18 atoms, 36 k-points, spin-polarised): 19 s on 4 vCPUs (AMD EPYC).", "PBEsol+U single point (18 atoms, 160 k-points, spin-polarised): 23 s on 16 vCPUs (AMD EPYC).", "PBEsol+U single point with band energies, 2 runs (18 atoms, 160 k-points, spin-polarised): 26 s (bands at 4 k-points) and 39 s (bands at 83 k-points) on 16 vCPUs (AMD EPYC).", "HSE06 DFPT permittivity and Born charges with their ground state, unfinished (18 atoms, 100 k-points, spin-polarised): 10 h on 32 vCPUs (AMD EPYC).", "Together these used 338 vCPU-hours."]}}